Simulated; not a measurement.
{"formula": "BaPd2Au10", "space_group": "Fmmm", "property": "electric field gradients and quadrupole couplings", "method": {"name": "r²SCAN", "program": "our DFT code", "known_error": "These runs use's own PAW data, which differ from the ground state's."}, "notes": ["The gradients are for atoms at rest. Vzz is the tensor's principal value of largest size. A coupling is the size of eQVzz/h, for the isotope's tabulated quadrupole moment Q (Stone, IAEA, INDC(NDS)-0833, 2021). A site's number counts its element's sites in the structure's order.", "Spin–orbit coupling is left out, which can move the gradients at and beside Au. In our tests it moved some heavy elements' by next to nothing, and Bi's in Bi₂Se₃ by over half."], "caution": "Some of these results are doubtful; see the notes after them.", "values": {"sites": {"Ba": {"Vzz_1e21_V_per_m2": -1.74, "asymmetry": 0.02, "isotope": "137Ba", "quadrupole_coupling_size_MHz": 9.92, "highest_NQR_line_MHz": 4.96}, "Pd": {"Vzz_1e21_V_per_m2": -5.55, "asymmetry": 0.72, "isotope": "105Pd", "quadrupole_coupling_size_MHz": 88.5, "highest_NQR_line_MHz": 24.5}, "Au1": {"Vzz_1e21_V_per_m2": 19.8, "asymmetry": 0.87, "Vzz_axis": "at 68° to its shortest bond (to Au)", "isotope": "197Au", "quadrupole_coupling_size_MHz": 262, "highest_NQR_line_MHz": 147}, "Au2": {"Vzz_1e21_V_per_m2": -21.5, "asymmetry": 0.02, "Vzz_axis": "at 32° to its shortest bond (to Pd)", "isotope": "197Au", "quadrupole_coupling_size_MHz": 284, "highest_NQR_line_MHz": 142}, "Au3": {"Vzz_1e21_V_per_m2": -12.3, "asymmetry": 0.8, "Vzz_axis": "at 35° to its shortest bond (to Pd)", "isotope": "197Au", "quadrupole_coupling_size_MHz": 163, "highest_NQR_line_MHz": 89.6}}}, "structure": {"cell": {"a": 5.682, "b": 13.159, "c": 13.384}, "sites": [["Ba", "4a", 0, 0, 0], ["Pd", "8d", 0.25, 0, 0.25], ["Au", "8e", 0.25, 0.25, 0], ["Au", "16m", 0, 0.1097, 0.3874], ["Au", "16m", 0, 0.1715, 0.1773]], "relaxed_in": "r²SCAN", "starting_structure": "a calculated one from the Alexandria database"}, "ground_state": {"method": "r²SCAN", "program": "our DFT code", "energy_above_hull_meV_per_atom": 25, "magnetic_order": "none"}, "notes_on_the_results": {"notes": ["By Löwdin's projections in our DFT code, Au1's d orbitals hold 9.73 electrons, and dxy + dx²−y² − (dxz + dyz)/2 − dz² is −0.01, with z along the axis of Vzz; Au2's d orbitals hold 9.74 electrons, and dxy + dx²−y² − (dxz + dyz)/2 − dz² is +0.04, with z along the axis of Vzz; Au3's d orbitals hold 9.79 electrons, and dxy + dx²−y² − (dxz + dyz)/2 − dz² is +0.02, with z along the axis of Vzz. These counts move charge from anions to cations, so they compare only between sites with like neighbours, and to about 0.03 electron. A positive imbalance makes Vzz more positive, but uneven p orbitals, which aren't counted, often outweigh it.", "The gradient at Pd is what is left of large parts that cancel. In our repeats of gradients over 0.3 × 10²¹ V/m² that passed our other checks, our DFT code's and VASP's sizes differed by over a quarter at 3 of 36 sites of Pd.", "The gradient at Au1, Au2 and Au3 is less sure than the known error says. Those of linear gold(I) were 11 to 38% too small, and those of square-planar gold(III) up to 1.9 mm/s off, most of all where the measured one is near zero.", "At Ba and Pd, a coarser mesh of k-points may change the gradient by up to a quarter, or by 0.04 × 10²¹ V/m² where it is small.", "Where the asymmetry is near 1, Vzz's sign and axis say little."]}, "run_times": {"this_property": ["Our DFT code, r²SCAN single point with electric field gradients (13 atoms, 768 k-points): 75 s on 4 vCPUs (Intel Xeon).", "Our DFT code, r²SCAN single point with electric field gradients on a coarser k-mesh as a check (13 atoms, 360 k-points): 73 s on 4 vCPUs (Intel Xeon).", "Our DFT code, r²SCAN single point (13 atoms, 360 k-points): 14 s on 16 vCPUs (AMD EPYC).", "Together these used 14 vCPU-minutes."]}}